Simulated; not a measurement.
{"formula": "LiVO2(TeO3)", "space_group": "P2_12_12_1", "property": "point defect", "of": {"defect": "Li on Te's site"}, "method": {"name": "DD-RSH-CAM supercell at one k-point, with the atoms held where r²SCAN left them after a search in PBEsol, and corrected for its size", "program": "VASP 6.6.1, with our DFT code for the band gap and the permittivities, and pydefect 0.10.1 for the correction"}, "notes": ["Charges from +1 to −3 were calculated, in a supercell of 64 atoms whose images lie 9.8 Å apart. There, at one mean-value k-point, away from Γ, VASP relaxed 17 defect structures with PBEsol, and then, with r²SCAN, the best at each charge that the defect held. A relaxation stops, often at its first step in the second functional, once it is predicted to gain under 4 meV more in the first or 8 meV in the second, and that gain is counted. One that runs out of steps may have up to 50 meV left. The size correction (after Kumagai and Oba) uses a static permittivity of 11 to 21 by axis.", "This Li has no valence electron left to give once the defect's charge is −3, so at −1 and +1 the further holes are on the host's atoms. Only the nearest neighbours are listed, so longer bonds may be left out.", "The remaining notes are on the crystal's structure and ground state.", "In a chromate or an alkali metal's vanadate, the gap in r²SCAN can be too wide, as four were by 15 to 23% in our tests."], "caution": "Some of these results are doubtful; see the notes after them.", "structure": {"cell": {"a": 5.132, "b": 8.331, "c": 9.577}, "sites": [["Li", "4a", 0.037, 0.1195, 0.0262], ["V", "4a", 0.0419, 0.4767, 0.1482], ["Te", "4a", 0.037, 0.1845, 0.6466], ["O", "4a", 0.1589, 0.508, 0.3094], ["O", "4a", 0.1647, 0.0238, 0.5312], ["O", "4a", 0.1843, 0.6758, 0.0811], ["O", "4a", 0.2156, 0.1006, 0.8077], ["O", "4a", 0.2124, 0.3244, 0.0897]], "relaxed_in": "r²SCAN", "starting_structure": "a calculated one from the Materials Project"}, "values": {"host_band_gap_eV": 5.25, "stable_charges": [1, -1, -3], "transition_levels": [{"charges": "+1/-1", "above_valence_band_eV": 2.34, "below_conduction_band_eV": 2.9}, {"charges": "-1/-3", "above_valence_band_eV": 2.82, "below_conduction_band_eV": 2.42}]}, "ground_state": {"method": "r²SCAN", "program": "our DFT code", "energy_above_hull_meV_per_atom": 0, "magnetic_order": "none"}, "notes_on_the_results": {"notes": ["VASP then ran DD-RSH-CAM on six of the defect's structures and on the perfect cell, with the atoms held. Those are the states that were stable in r²SCAN or might become so, and the hybrid hasn't tested any other charge. The valence-band top is the perfect cell's highest level, moved by r²SCAN's step from its k-point to the true top, and the gap of 5.2 eV is DD-RSH-CAM's by our DFT code. These values leave out spin–orbit coupling, which hardly changes the ground state's gap. DD-RSH-CAM's share of exact exchange falls from 100% at short range to 23% at long range, which is the inverse of the crystal's electronic permittivity, and is half way between at 0.4 Å. Where a band edge is made of d levels whose shell isn't full, DD-RSH-CAM's gap can be far too wide: by 1 to 3 eV in the monoxides from MnO to NiO (Liu et al., 2020, J. Phys.: Condens. Matter 32, 015502). In our tests it is 0.7 eV too wide in TiO₂, whose shell is empty, and in LiCoO₂, whose cobalt has no moment, it is 6.5 eV where HSE06 gives 4.2.", "As the Fermi level rises through the gap, the defect's charge goes from +1 to −1, then −3. (+1/−1) lies 2.34 eV above the valence-band top and 2.90 eV below the conduction-band bottom. It takes more than one electron at once (negative U), and there the charge 0 lies 0.33 eV higher. (−1/−3) lies 2.82 eV above the valence-band top and 2.42 eV below the conduction-band bottom. It takes more than one electron at once (negative U), and there the charge −2 lies 0.24 eV higher.", "Counting from the valence-band top, the study from r²SCAN's energies, in HSE06's gap of 4.0 eV, has (+1/−1) at 1.66 eV; (−1/−3) at 1.88 eV. That puts (+1/−1) 2.36 eV and (−1/−3) 2.14 eV below HSE06's conduction-band bottom.", "At a charge of −3, it has 3 O at 1.86 to 1.91 Å, where Te had 3 O at 1.86 to 1.95 Å, and lies 0.4 Å off the site. At a charge of −1, it has 3 O at 1.86 to 1.96 Å, where Te had 3 O at 1.86 to 1.95 Å, and lies 0.3 Å off the site, and one O atom has moved 1.2 Å off its site, and two O have formed a bond of 1.47 Å. At a charge of +1, it has 2 O at 1.93 to 1.98 Å, where Te had 3 O at 1.86 to 1.95 Å (of which 1 O is now 3.64 Å away), and lies 0.3 Å off the site, and one O atom has moved 2.6 Å away from the defect's site, and two O have formed a bond of 1.47 Å.", "At a charge of 0, DD-RSH-CAM leaves a force of 3.1 eV/Å, net of any in the perfect cell, on an atom of a localised state that misses being stable by 0.33 eV, so that state might gain up to some tenths of an eV by relaxing.", "The remaining notes are on the crystal's structure and ground state.", "Learned potentials relaxed some other structures of this formula and put them higher, and DFT didn't calculate them, so one may still be lower."], "on_the_method": {"known_error": "This sort of defect wasn't checked systematically, but donors' levels deeper than 0.1 eV were 0.4 eV from measured ones on average, and anion vacancies' 0.2 eV."}}, "run_times": {"this_property": ["Our DFT code, r²SCAN DFPT permittivity and Born charges with their ground state (32 atoms, 24 k-points, further k-points of its own for the field's response): 31 s on 16 vCPUs (Intel Xeon).", "Our DFT code, RPA@r²SCAN dielectric matrix at one q-point with its ground state (32 atoms, 2 k-points, 1,708 empty bands, 150 eV screening cutoff): 1.8 min on 16 vCPUs (Intel Xeon).", "Our DFT code, DD-RSH-CAM single point (32 atoms, 45 k-points): 9.0 min on 16 vCPUs (Intel Xeon).", "Our DFT code, r²SCAN single point (32 atoms, 24 k-points): 14 s on 4 vCPUs (Intel Xeon).", "Our DFT code, HSE06 single point (32 atoms, 45 k-points): 3.2 min on 16 vCPUs (Intel Xeon).", "Our DFT code, r²SCAN single point with band energies (32 atoms, 54 k-points, bands at 4 k-points): 7 s on 16 vCPUs (AMD EPYC).", "Our DFT code, r²SCAN DFPT Γ-point phonons, permittivity and Born charges with their ground state (32 atoms, 24 k-points, further k-points of its own for the field's response): 2.3 min on 16 vCPUs (Intel Xeon).", "pydefect, finite-size charge corrections, 33 runs: 2 to 5 s each on 4 vCPUs, summing to 94 s.", "Its runs, timed or not, include those on the perfect crystal, and the semilocal search for the defect's structures."]}}